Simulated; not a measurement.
{"formula": "Rb2MnS2", "space_group": "Ibam", "property": "magnetic ordering temperature, exchange couplings and magnons", "method": {"name": "r²SCAN linear response, with a classical Monte Carlo", "program": "The DFT code and UppASD 6.0.2", "known_error": "On insulators it came within a fifth of the measured ordering temperature for 10 of 16 in our first test, but within a quarter for only 3 of 11 in a second, where it gave 0.5 to 5 times the measured one."}, "notes": ["These values belong to the calculated collinear order, which may well not be the real one, and another order would have others.", "The spins are turned slightly, with all the electrons free to relax, and the energy is mapped on E = −Σ J e·e over pairs of unit vectors, so a positive J favours parallel spins.", "The response is on a k-mesh of 75 points, with 112 empty bands and a smearing of 0.05 eV.", "The model leaves out anisotropy, which can hold a collinear order against a small gain.", "The Curie–Weiss temperature is much rougher than an ordering temperature, and can have the wrong sign where couplings compete.", "A coupling's neighbours are the number of such pairs that an atom of its first site has, on average.", "With the same couplings, quantum spins S would have mean-field and Curie–Weiss temperatures (S + 1)/S times as large as these classical ones.", "For Cr, Mn, Fe and Ni, r²SCAN's couplings are about 1.1 to 1.7 times too strong (judging by Alaei et al., arXiv:2504.15764). Classical spins order too low, which partly hides that in the temperature.", "The remaining notes are on the crystal's structure and ground state.", "Without a U, the gap in r²SCAN+rVV10 of a compound with moments on an open d shell can be several times too narrow.", "r²SCAN+rVV10 can choose the wrong magnetic order, or give one to a crystal that really has none."], "caution": "Some of these results are doubtful; see the notes after them.", "values": {"neel_temperature_K": null, "mean_field_temperature_K": 758, "curie_weiss_temperature_K": -783, "model_keeps_the_order": false, "magnon_bandwidth_meV": null, "mean_spins_with_what_they_induce_μB": {"Mn": 4.84}, "chief_couplings": [{"pair": "Mn–Mn", "distance_Å": 3.09, "neighbours": 2, "spins": "opposed", "J_meV": -99.4}, {"pair": "Mn–Mn", "distance_Å": 6.18, "neighbours": 2, "spins": "parallel", "J_meV": -1.6}, {"pair": "Mn–Mn", "distance_Å": 7.07, "neighbours": 2, "spins": "parallel", "J_meV": -0.05}, {"pair": "Mn–Mn", "distance_Å": 9.69, "neighbours": 4, "spins": "opposed", "J_meV": -0.04}, {"pair": "Mn–Mn", "distance_Å": 9.69, "neighbours": 4, "spins": "opposed", "J_meV": 0.0}]}, "structure": {"cell": {"a": 7.072, "b": 13.127, "c": 6.184}, "sites": [["Rb", "8j", 0.1561, 0.3516, 0], ["Mn", "4a", 0, 0, 0.25], ["S", "8j", 0.1856, 0.0997, 0]], "relaxed_in": "r²SCAN+rVV10", "starting_structure": "a measured one from the Crystallography Open Database"}, "ground_state": {"method": "r²SCAN+rVV10", "program": "dft", "energy_above_hull_meV_per_atom": 0, "magnetic_order": "antiferromagnetic"}, "notes_on_the_results": {"notes": ["In this calculation it is an insulator.", "All of one atom's couplings add up to: Mn +196 meV. In such a sum each counts as positive where it favours this order. The model fades them out between 7 and 14 Å, and each sum is of the faded ones, though the chief couplings are given whole. In the model, parallel spins lie 199 meV per spin above this order, with the structure held.", "Cooled in UppASD, the model ends in a spiral or canted state, 0.16 meV per spin below this order. That gain is 0.2% of the cooled state's energy. In that state the Mn–Mn pairs at 7.07 Å that are parallel in this order have a mean cosine of −0.97, and the Mn–Mn pairs at 9.39 Å that are parallel in this order have a mean cosine of −0.97.", "In a classical Monte Carlo (UppASD) the cooled state orders at 34 K, against 758 K in mean field. Since that state isn't the collinear order that was calculated, only the mean-field figure, which is nearly the same for both, is given as a value. Its couplings of over a twentieth of the strongest join the spins only into chains. The Monte Carlo's figure then rests on what little holds the order together, and on the shape of the sample that was simulated, so it isn't given as a value. Whether and where the real crystal orders would also depend on quantum fluctuations and on the anisotropy, which is left out."]}, "run_times": {"this_property": ["r²SCAN single point (10 atoms, 48 k-points, spin-polarised, light settings): 33 s on 4 vCPUs (AMD EPYC).", "r²SCAN single point with exchange couplings (10 atoms, 75 k-points, spin-polarised): 63 s on 16 vCPUs (AMD EPYC).", "UppASD, classical Heisenberg Monte Carlo temperature scan with the model's ground state and spin waves (2 spins and 76 couplings per cell, supercells of some thousands of spins): 32 s on 16 vCPUs (AMD EPYC).", "Together these used 28 vCPU-minutes."]}}